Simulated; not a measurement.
{"formula": "C5H2BrI2N", "space_group": "Pnma", "property": "relaxed structure and formation energy", "method": {"name": "r²SCAN+rVV10", "program": "dft", "known_error": "On molecular and organic crystals with hydrogen in our tests, none with a Hubbard U, it put 14 formation energies 0.1 eV per atom below their measured enthalpies, and made volumes 5% too small, on average. Its competing phases and elements may have used any of our builds. Put on one zero, their energies agreed within 0.13 meV per atom in nine of ten, but about one magnetic run in fifty ended in another state."}, "notes": ["The values with spin–orbit coupling rest on a further run, with no atom moved. All the others leave it out.", "The hull is built from a list of measured and predicted phases of these elements, in the same method. Most of those were relaxed by a learned potential and then loosely by DFT, which in a few left the potential's cell as it was.", "The cohesive energy is relative to free atoms, and not to free molecules.", "An organic compound can lie far above the hull and still keep, since its bonds change only over high barriers.", "The groups are judged by their atoms' distances, and leave out bonds to metals.", "A label such as C1 counts that element's sites, in the structure's order.", "Our list of phases has no other structure of this formula, so none was compared.", "In a crystal of molecules, the gap in r²SCAN+rVV10 was typically 35 to 45% narrower than by G₀W₀ in our tests."], "values": {"formation_energy_eV_per_atom": 0.201, "energy_above_hull_meV_per_atom": 377, "cohesive_energy_eV_per_atom": 4.56, "band_gap_eV": 3.05, "gap_is_direct": true, "least_direct_gap_eV": 3.05, "density_g_per_cm3": 3.45, "volume_Å3_per_atom": 17.93, "magnetic_order": "none", "formation_energy_with_spin_orbit_eV_per_atom": 0.204, "band_gap_with_spin_orbit_eV": 2.99, "least_direct_gap_with_spin_orbit_eV": 2.99, "covalent_groups_of_non_metals_per_formula_unit": {"C5H2BrI2N": 1}, "dimensions_of_bonding": 0, "is_polar": false, "nearest_neighbours_Å": {"C–H": 1.08, "C–N": 1.33, "C–C": 1.39, "C–Br": 1.88, "C–I": 2.09}, "neighbours": {"C1 and C2": "2 C at 1.39 to 1.40 Å (119° apart) and 1 I at 2.09 to 2.10 Å", "C3": "2 C at 1.40 Å (118° apart) and 1 Br at 1.88 Å", "C4 and C5": "1 H at 1.08 to 1.09 Å, 1 N at 1.33 Å and 1 C at 1.39 Å (N–C–C 123°)", "H1 and H2": "1 C at 1.08 to 1.09 Å", "N": "2 C at 1.33 Å (119° apart)", "I1 and I2": "1 C at 2.09 to 2.10 Å", "Br": "1 C at 1.88 Å"}, "lowest_mixture_of_other_formulas": [{"formula": "C", "share_of_atoms": 0.455}, {"formula": "NH4Br", "space_group": "P-43m", "share_of_atoms": 0.273, "formation_energy_eV_per_atom": -0.6, "structure_is_from": "the Materials Project"}, {"formula": "I3Br", "space_group": "Pmmn", "share_of_atoms": 0.136, "formation_energy_eV_per_atom": -0.052, "structure_is_by_analogy": true}, {"formula": "I7Br", "space_group": "Cm", "share_of_atoms": 0.091, "formation_energy_eV_per_atom": -0.033, "structure_is_from": "our own calculations"}, {"formula": "N2", "space_group": "P4_2/mnm", "share_of_atoms": 0.045, "formation_energy_eV_per_atom": -0.047, "structure_is_from": "the Materials Project"}], "energy_above_that_mixture_meV_per_atom": 377}, "structure": {"cell": {"a": 12.063, "b": 6.853, "c": 9.546}, "sites": [["C", "4c", 0.0054, 0.25, 0.128], ["C", "4c", 0.0465, 0.25, 0.882], ["C", "4c", 0.0841, 0.25, 0.0205], ["C", "4c", 0.3932, 0.25, 0.4076], ["C", "4c", 0.4329, 0.25, 0.6423], ["H", "4c", 0.33, 0.25, 0.3269], ["H", "4c", 0.4013, 0.25, 0.7489], ["N", "4c", 0.3582, 0.25, 0.5398], ["I", "4c", 0.048, 0.25, 0.3411], ["I", "4c", 0.1556, 0.25, 0.7116], ["Br", "4c", 0.2369, 0.25, 0.0589]], "relaxed_in": "r²SCAN+rVV10", "before_relaxation": {"source": "a measured one from the Crystallography Open Database", "space_group": "Pnma", "cell": {"a": 12.192, "b": 7.065, "c": 9.672}, "sites": [["C", "4c", 0.0086, 0.25, 0.1246], ["C", "4c", 0.047, 0.25, 0.8851], ["C", "4c", 0.0856, 0.25, 0.0217], ["C", "4c", 0.3976, 0.25, 0.4067], ["C", "4c", 0.4352, 0.25, 0.6389], ["H", "4c", 0.3471, 0.25, 0.3347], ["H", "4c", 0.4103, 0.25, 0.7298], ["N", "4c", 0.3609, 0.25, 0.536], ["I", "4c", 0.0508, 0.25, 0.3371], ["I", "4c", 0.1542, 0.25, 0.7149], ["Br", "4c", 0.2374, 0.25, 0.0579]]}}, "measured": ["Measured at 299 K: a = 12.192 Å, b = 7.065 Å and c = 9.672 Å (Usuki et al., Chemical Communications, 2012; COD 7107481). The relaxed volume is 5.3% smaller. In the measured cell, the relaxed fractional coordinates put every atom but H within 0.06 Å of its measured place, and every H within 0.23 Å. A measured place of H is often rough, above all where it was found with X-rays, which hardly see H and put it too near the atom that it is bonded to."], "notes_on_the_results": {"notes": ["DFT reaches this structure both by itself and after a learned potential has taken the relaxation's first steps. No distortion of lower symmetry was looked for, except any that an order of spins or orbitals brings, so the crystal may be unstable against one.", "Its volume ends 5% smaller than in the measured structure from which it began. The calculation leaves out thermal and zero-point expansion.", "The strongest bonds, judged by their lengths, form separate C₅H₂NI₂Br groups, and the shortest contact between those is H–Br at 2.79 Å. Between atoms other than H it is N–I at 2.94 Å.", "The formation energy is relative to graphite, H₂ molecules, N₂ molecules, solid I₂ and solid Br₂.", "The relaxed crystal is itself among the listed phases, and the Materials Project or the COD lists a sample in its space group.", "No moments survive from a start with parallel spins.", "The band gap is direct, at Γ."]}, "run_times": {"relaxation_and_ground_state": ["The learned potential PET-MAD, first guess at the structure, which DFT may not use (44 atoms): 23 s on 4 vCPUs (AMD EPYC).", "r²SCAN+rVV10 single point, 2 runs (44 atoms, 12 k-points, spin-polarised): 24 s each on 16 vCPUs (Intel Xeon).", "r²SCAN+rVV10 single point (44 atoms, 12 k-points): 30 s on 4 vCPUs (Intel Xeon).", "r²SCAN+rVV10 relaxation, 5 runs (44 atoms): from 14 s (12 k-points, 7 steps) to 35 s (12 k-points, 6 steps) on 16 vCPUs, summing to 1.9 min.", "r²SCAN+rVV10 single point with band energies, 2 runs (44 atoms, 12 k-points): 16 s (bands at 15 k-points) and 39 s (bands at 44 k-points) on 16 vCPUs (Intel Xeon).", "r²SCAN+rVV10+SOC single point with band energies (44 atoms, 12 k-points, bands at 11 k-points): 55 s on 16 vCPUs (Intel Xeon).", "Together these used 76 vCPU-minutes."]}}